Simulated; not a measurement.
{"formula": "K2BaCr2O8", "space_group": "R-3m", "property": "phonon spectrum", "method": {"name": "harmonic phonons by finite displacements in r²SCAN", "program": "The DFT code for the forces and phonopy 4.13 for the interpolation, with our own scripts for the force constants and sums", "known_error": "In our tests of r²SCAN on insulators without moments, the highest optical frequency at Γ, without any longitudinal shift, was typically 1.3% from the measured one (91 crystals) and the entropy at 298 K 1.2% (62), with nine in ten within about 6 and 4%, but one soft polar mode was 30% too low."}, "notes": ["The force constants are from frozen waves at 4 distinct wavevectors, on a superlattice that is at least 11 Å across.", "The LO–TO splitting is from Born charges and ε∞ found by perturbation theory with r²SCAN.", "The optical frequencies at Γ are without the shift of the longitudinal modes.", "The sums over the modes are given whether or not the crystal survives to each temperature, and leave out anharmonicity and thermal expansion.", "An instability between the calculated wavevectors could be missed, as could a weak one to a uniform strain.", "The Debye temperature is that of a Debye spectrum with the same mean frequency, and can lie far from the usual one, which rests on the sound waves.", "The dispersion's lines are in the reciprocal axes of the conventional cell, and run from Γ up to the wave that doubles the primitive cell. A point with * is interpolated, which is least sure for the lowest branches, and can make a real mode imaginary. At ζ = 0 the longitudinal modes have their shift for that direction.", "Wavevectors q are in the reciprocal axes of the conventional cell.", "The remaining notes are on the crystal's structure and ground state.", "In a chromate or an alkali metal's vanadate, the gap in r²SCAN can be too wide, as four were by 15 to 23% in our tests."], "values": {"has_imaginary_modes": false, "highest_frequency_cm-1": 986, "optical_frequencies_at_gamma_cm-1": [29, 29, 93, 102, 102, 106, 118, 118, 128, 128, 130, 149, 154, 155, 158, 158, 159, 159, 365, 365, 372, 372, 398, 398, 412, 416, 416, 433, 913, 913, 914, 914, 915, 915, 929, 945], "highest_longitudinal_frequency_at_gamma_cm-1": 986, "frequencies_at_zone_boundary_cm-1": {"q = (0, 0, 3/2)": [20, 20, 51, 51, 75, 75, 79, 95, 104, 123, 127, 127, 130, 130, 136, 156, 156, 159, 159, 178, 182, 365, 365, 372, 372, 400, 400, 414, 414, 429, 429, 909, 909, 912, 915, 920, 920, 947, 979], "q = (1/2, 0, 1/2)": [20, 47, 58, 76, 93, 97, 99, 100, 113, 114, 129, 133, 139, 141, 146, 154, 156, 164, 169, 182, 183, 356, 361, 365, 384, 391, 410, 411, 412, 413, 425, 909, 911, 912, 920, 922, 922, 951, 986], "q = (0, 1/2, 1)": [21, 52, 63, 80, 88, 88, 102, 103, 115, 123, 125, 127, 138, 143, 149, 150, 154, 163, 168, 178, 188, 358, 362, 372, 379, 392, 401, 406, 409, 413, 428, 911, 911, 912, 918, 920, 937, 962, 971]}, "dispersion_cm-1": {"(ζ, 0, 0)": {"ζ = 0": [0, 0, 0, 29, 51, 93, 102, 102, 106, 118, 128, 128, 130, 133, 149, 154, 155, 158, 158, 159, 204, 365, 365, 372, 374, 398, 399, 412, 416, 416, 433, 913, 913, 914, 914, 915, 929, 945, 986], "ζ = 3/4*": [22, 41, 50, 63, 75, 87, 106, 106, 115, 122, 123, 123, 134, 137, 144, 152, 157, 157, 163, 170, 190, 362, 365, 368, 376, 394, 405, 412, 412, 417, 428, 908, 909, 911, 920, 922, 936, 941, 980], "ζ = 3/2": [21, 52, 63, 80, 88, 88, 102, 103, 115, 123, 125, 127, 138, 143, 149, 150, 154, 163, 168, 178, 188, 358, 362, 372, 379, 392, 401, 406, 409, 413, 428, 911, 911, 912, 918, 920, 937, 962, 971]}, "(ζ, ζ, 0)": {"ζ = 0": [0, 0, 0, 29, 51, 93, 102, 102, 106, 118, 128, 128, 130, 133, 149, 154, 155, 158, 158, 159, 204, 365, 365, 372, 374, 398, 399, 412, 416, 416, 433, 913, 913, 914, 914, 915, 929, 945, 986], "ζ = 1/3*": [35, 37, 71, 80, 92, 95, 104, 106, 112, 116, 127, 130, 139, 144, 149, 151, 153, 172, 173, 176, 177, 358, 365, 369, 378, 395, 404, 405, 408, 416, 424, 908, 910, 911, 914, 931, 938, 953, 973], "ζ = 1/2": [21, 52, 63, 80, 88, 88, 102, 103, 115, 123, 125, 127, 138, 143, 149, 150, 154, 163, 168, 178, 188, 358, 362, 372, 379, 392, 401, 406, 409, 413, 428, 911, 911, 912, 918, 920, 937, 962, 971]}, "(0, 0, ζ)": {"ζ = 0": [0, 0, 0, 29, 29, 93, 102, 102, 106, 118, 118, 128, 128, 130, 150, 154, 158, 158, 159, 159, 204, 365, 365, 372, 372, 398, 398, 416, 416, 423, 433, 913, 913, 914, 915, 915, 915, 945, 979], "ζ = 3/4*": [22, 22, 32, 32, 50, 91, 91, 94, 105, 123, 123, 127, 129, 129, 144, 157, 157, 159, 159, 164, 197, 365, 365, 372, 372, 399, 399, 415, 415, 425, 432, 911, 911, 912, 915, 918, 918, 946, 979], "ζ = 3/2": [20, 20, 51, 51, 75, 75, 79, 95, 104, 123, 127, 127, 130, 130, 136, 156, 156, 159, 159, 178, 182, 365, 365, 372, 372, 400, 400, 414, 414, 429, 429, 909, 909, 912, 915, 920, 920, 947, 979]}}, "density_of_states": {"bin_width_cm-1": 50, "percent_of_modes": [6, 10, 23, 15, 0, 0, 0, 13, 13, 0, 0, 0, 0, 0, 0, 0, 0, 0, 17, 4]}, "mean_frequency_cm-1": 355, "mean_frequency_by_element_cm-1": {"K": 125, "Ba": 81, "Cr": 449, "O": 423}, "debye_temperature_of_the_mean_frequency_K": 681, "widest_gap_cm-1": 472, "branch_groups": [{"branches": 21, "range_cm-1": [0, 204], "kinetic_energy_percent": {"O": 44, "K": 29, "Ba": 14, "Cr": 13}}, {"branches": 4, "range_cm-1": [356, 384], "kinetic_energy_percent": {"O": 99}}, {"branches": 6, "range_cm-1": [391, 433], "kinetic_energy_percent": {"O": 80, "Cr": 20}}, {"branches": 8, "range_cm-1": [905, 986], "kinetic_energy_percent": {"O": 75, "Cr": 25}}], "zero_point_energy_meV_per_atom": 66.0, "vibrational_free_energy_meV_per_atom": {"50 K": 65, "100 K": 62, "200 K": 47, "298 K": 24, "600 K": -83, "1000 K": -279}, "vibrational_entropy_J_per_K_mol_atoms": {"50 K": 3.6, "100 K": 9.5, "200 K": 19.0, "298 K": 26.1, "600 K": 40.8, "1000 K": 52.8}, "isochoric_heat_capacity_J_per_K_mol_atoms": {"50 K": 5.9, "100 K": 11.2, "200 K": 16.3, "298 K": 19.0, "600 K": 22.7, "1000 K": 24.0}, "isochoric_specific_heat_at_298_K_J_per_g_K": 0.552, "mean_on_site_force_constant_N_per_m": {"K": 39, "Ba": 82, "Cr": 1024, "O": 262}, "rms_displacement_along_one_axis_at_298_K_Å": {"K": 0.13, "Ba": 0.178, "Cr": 0.103, "O": 0.158}, "rms_displacement_along_one_axis_at_0_K_Å": {"K": 0.061, "Ba": 0.05, "Cr": 0.043, "O": 0.072}, "rms_displacement_by_axis_at_298_K_Å": {"K": {"c": 0.12, "perpendicular to c": 0.134}, "Ba": {"c": 0.092, "perpendicular to c": 0.208}, "Cr": {"c": 0.099, "perpendicular to c": 0.105}, "O": {"c": 0.149, "perpendicular to c": 0.163}}}, "structure": {"cell": {"a": 5.698, "c": 21.536}, "sites": [["K", "6c", 0, 0, 0.2011], ["Ba", "3a", 0, 0, 0], ["Cr", "6c", 0, 0, 0.4062], ["O", "6c", 0, 0, 0.33], ["O", "18h", 0.157, 0.843, 0.5688]], "relaxed_in": "r²SCAN", "starting_structure": "a calculated one from the Materials Cloud three-dimensional crystals database, as copied in the data set Massive Atomic Diversity"}, "ground_state": {"method": "r²SCAN", "program": "dft", "energy_above_hull_meV_per_atom": 0, "magnetic_order": "none"}, "notes_on_the_results": {"notes": ["The zone's boundary is listed only where a wave doubles the cell. The softest mode there has 73% of its kinetic energy on Ba and 27% on O, and moves the atoms mostly perpendicular to c."]}, "run_times": {"this_property": ["r²SCAN single point (13 atoms, 128 k-points): 14 s on 4 vCPUs (AMD EPYC).", "r²SCAN single point, 44 runs: from 12 s (13 atoms, 128 k-points) to 30 s (26 atoms, 64 k-points) on 16 vCPUs (AMD EPYC), summing to 14 min.", "r²SCAN DFPT permittivity and Born charges with their ground state (13 atoms, 4×4×4 k-mesh, further k-points of its own for the field's response): 9 s on 16 vCPUs (AMD EPYC).", "phonopy, phonon spectrum and thermal properties from given force constants (13 atoms): 4 s on 4 vCPUs (AMD EPYC).", "phonopy, phonon density of states from given force constants (13 atoms): 3 s on 4 vCPUs (AMD EPYC).", "phonopy, phonon dispersion from given force constants (13 atoms): 1 s on 4 vCPUs (AMD EPYC).", "Together these used 3.8 vCPU-hours."]}}